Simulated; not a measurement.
{"formula": "TiAs2O7", "space_group": "C2/c", "property": "point defect", "of": {"defect": "N on O's site", "site": ["O", "8f", 0.1059, 0.1817, 0.13]}, "method": {"name": "r²SCAN supercell at one k-point, searched from several starting structures in PBEsol, corrected for its size, and set against HSE06's band edges", "program": "VASP 6.6.1, with our DFT code for the band edges and the permittivity, and pydefect 0.10.1 for the correction", "known_error": "Twenty-four acceptors' levels were 0.26 eV from measured ones on average, and mostly too deep; formation energies were 0.5 eV off for Schottky and Frenkel pairs, nearly all in halides, and a like calculation of neutral oxygen vacancies was 0.8 eV off."}, "notes": ["Only the nearest neighbours are listed, so longer bonds may be left out.", "The remaining notes are on the crystal's structure and ground state.", "In a wide-gap oxide of Ti, V, Nb, Ta, Mo or W, the gap in r²SCAN is typically 0 to 15% below the measured edge of absorption, by our tests."], "caution": "Some of these results are doubtful; see the notes after them.", "structure": {"cell": {"a": 6.903, "b": 7.973, "c": 9.459, "beta": 103.96}, "sites": [["Ti", "4a", 0, 0, 0], ["As", "8f", 0.1945, 0.3664, 0.1988], ["O", "4e", 0, 0.4716, 0.25], ["O", "8f", 0.1059, 0.1817, 0.13], ["O", "8f", 0.1296, 0.1607, 0.6466], ["O", "8f", 0.2408, 0.0086, 0.9228]], "relaxed_in": "r²SCAN", "starting_structure": "a measured one from the Crystallography Open Database"}, "values": {"stable_charges": null, "transition_levels": null, "formation_energy_with_fermi_level_at_valence_band_top_eV": null, "formation_energy_with_fermi_level_in_mid_gap_eV": null}, "ground_state": {"method": "r²SCAN", "program": "our DFT code", "energy_above_hull_meV_per_atom": 0, "magnetic_order": "none"}, "notes_on_the_results": {"notes": ["Charges from +3 to −1 were calculated, in a supercell of 80 atoms whose images lie 10.3 Å apart. There, at one mean-value k-point, away from Γ, VASP relaxed 17 defect structures with PBEsol, and then, with r²SCAN, the best at each charge that the defect held. A relaxation stops, often at its first step in the second functional, once it is predicted to gain under 4 meV more in the first or 8 meV in the second, and that gain is counted. One that runs out of steps may have up to 50 meV left. The size correction (after Kumagai and Oba) uses a static permittivity of 14 to 21 by axis. Of three sites it is on the one that is lowest at a charge of −1, by 0.08 and 0.14 eV in PBEsol. Its other charges were started only there, and on another site its levels may differ. Of the four sites that O has, only three were calculated.", "The band edges are HSE06's, by our DFT code, 4.6 eV apart. Aligned by the mean electrostatic potential, HSE06's valence-band top lies 0.79 eV below r²SCAN's, and its conduction-band bottom 0.54 eV above r²SCAN's, whose gap is 3.26 eV with the supercell's settings. Unless it is said below, a deep level stays put while those edges move, so its depth changes by that edge's shift.", "The defect's levels aren't settled, since the perfect crystal itself may gain by the distortion that the defect sets off.", "What follows is what came out all the same, and none of it is settled. As the Fermi level rises through the gap, the defect's charge goes from +3 to +2, then 0, then −1. (+3/+2) lies 2.02 eV above the valence-band top and 2.56 eV below the conduction-band bottom. (+2/0) lies 2.14 eV above the valence-band top and 2.45 eV below the conduction-band bottom. It takes more than one electron at once (negative U), and there the charge +1 lies 0.10 eV higher. (0/−1) lies 2.28 eV above the valence-band top and 2.30 eV below the conduction-band bottom.", "At a charge of −1, it has 1 As at 1.68 Å and 1 Ti at 1.79 Å, where O had 1 As at 1.67 Å and 1 Ti at 1.93 Å. At a charge of 0, with one unpaired electron and 72% of the atoms' spin on one N, it has 1 As at 1.75 Å and 1 Ti at 1.96 Å, where O had 1 As at 1.67 Å and 1 Ti at 1.93 Å. At a charge of +2, with one unpaired electron and 89% of the atoms' spin on one N and one O, it has 1 O at 1.27 Å, where O had 1 As at 1.67 Å and 1 Ti at 1.93 Å (of which 1 Ti is now 2.25 Å away and 1 As is now 1.92 Å away), and lies 0.8 Å off the site, and one As atom has moved 1.1 Å off its site. At a charge of +3, it has 1 O at 1.19 Å, where O had 1 As at 1.67 Å and 1 Ti at 1.93 Å (of which 1 Ti is now 2.38 Å away and 1 As is now 2.04 Å away), and lies 0.7 Å off the site, and one O atom has moved 1.2 Å towards the defect's site.", "At a charge of +1 it can rearrange, but the best such structure that was found misses being stable by 0.10 eV where it comes nearest: it has 1 O at 1.46 Å and 1 As at 1.81 Å, where O had 1 As at 1.67 Å and 1 Ti at 1.93 Å (of which 1 Ti is now 2.13 Å away), and lies 0.7 Å off the site, and one O atom has moved 0.9 Å towards the defect's site.", "Formation energy, not settled: 4.38 eV with the Fermi level in mid-gap (−1.90 eV at the valence-band top and 2.09 eV at the conduction-band bottom), under the conditions of growth that favour the defect most, with chemical potentials, counted from the elements at 0 K, of −1.03 eV for N and −1.30 eV for O, in equilibrium with N₂ gas at 1000 K and 1 bar, solid TiO₂ from the Materials Project and solid As₂O₃ from the Materials Project. Where the energy is below zero, the defect would form until it had moved the Fermi level.", "At a charge of 0 the defect can capture an electron from the conduction-band bottom, which frees 2.30 eV. Its luminescence isn't settled, since its levels aren't, so these numbers are only for information. The atoms then move, by 2.1 amu^½ Å in mass-weighted distance, and give 1.28 eV to phonons, so the emission peaks at 1.03 eV. Of that relaxation, 0.37 eV is the correction for the cell's size, mostly for the ions' polarisation beyond it. The motion and its forces are only those within the cell. By the forces that set off that motion, the phonons' mean energy is 64 meV, and so the Huang–Rhys factor is 20. That makes the band 0.67 eV wide at half its height in the cold, and 0.73 eV at 300 K. The two states' parabolas cross 0.21 eV up, which is the classical barrier to capture without light. Any error in HSE06's gap passes into these energies.", "Another form of this crystal is 5 meV per atom lower, so this one may be unstable to a distortion that this supercell can't hold."]}, "run_times": {"this_property": ["Our DFT code, r²SCAN single point (20 atoms, 45 k-points): 10 s on 4 vCPUs (AMD EPYC).", "Our DFT code, HSE06 single point with band energies (20 atoms, 30 k-points, bands at 3 k-points): 74 s on 16 vCPUs (AMD EPYC).", "Our DFT code, r²SCAN single point with band energies (20 atoms, 75 k-points, bands at 4 k-points): 29 s on 4 vCPUs (AMD EPYC).", "Our DFT code, r²SCAN DFPT Γ-point phonons, permittivity and Born charges with their ground state (20 atoms, 45 k-points, further k-points of its own for the field's response): 58 s on 16 vCPUs (AMD EPYC).", "pydefect, finite-size charge corrections, 20 runs: 2 to 3 s each on 4 vCPUs (AMD EPYC), summing to 56 s.", "Its runs, timed or not, include those on the perfect crystal, and any on an element, but not those behind its hull of competing phases."]}}